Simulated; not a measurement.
{"formula": "SnO2", "crystal": "SnO2", "space_group": "P4_2/mnm", "property": "how much a point defect lowers the lattice thermal conductivity", "of": {"defect": "Sc on Sn's site", "site": "2a (0, 0, 0)", "charge": -1, "unpaired_electrons": 0, "guest's_distance_from_that_site_in_r²SCAN_Å": 0.0, "masses_amu": {"Sc": 45.0, "Sn": 118.7}, "1e20_per_cm3_as_percent_of_the_atoms": 0.12}, "series": ["Defects on Sn's site in SnO2, at a charge of −1, as scatterers of heat", "Sc on Sn's site in SnO2, at each charge, as a scatterer of heat", "Sc on Sn's site in different crystals, at a charge of −1, as a scatterer of heat"], "method": {"programs": "VASP 6.6.1 for the forces, phono3py 4.13 for three-phonon scattering and the Boltzmann equation, FourPhonon 1.3 for four-phonon scattering, and our own scripts for the sum over the three lowest branches, isotope scattering (by Tamura's formula), relaxations, force constants and T-matrix", "steps": ["The defect's spin and starting structure were taken from a separate search of ours in VASP, among several structures. By that search's energies in r²SCAN, set against HSE06's band edges, this is its stable charge for Fermi levels from 0.86 to 2.85 eV above the valence-band top, in a gap of 2.85 eV.", "It was relaxed in r²SCAN in supercells of 72 and 192 sites, and from r²SCAN's structure in HSE06 and in PBEsol in 72, each at that method's own lattice constants, in a uniform background charge. Its distances and stretching constants are given for the large supercell in r²SCAN, and for the small one in the other two.", "In each of those, force constants were calculated for the guest and its first neighbours, and for any far-moved or spin-bearing atoms and their neighbours, by moves of ±0.02 Å, with symmetry used for equivalent atoms. In r²SCAN's small supercell that was done for the nearest 9 atoms, out to about the second neighbours, and every method takes the outer ones' part from there. HSE06 and PBEsol take the change from the small supercell to the large one from r²SCAN. Further out, to about 9 Å, the change in the force constants comes from the defect's strain and the pure crystal's third-order constants.", "Each phonon's rate of scattering is the T-matrix's, which holds to all orders for one defect in an endless crystal (after Mingo and others, 2010). It's averaged over the defect's orientations, multiplied by the concentration, and added to the phonon's other rates. A rate that is given for a frequency is a weighted mean over the phonons within about 12% of it, each scaled to it as the fourth power (or within about 20% and as the square, for the pure crystal's). So near a sharp resonance it can be far from the rate at that very frequency. Mass and bonds interfere, so their separate parts don't add up to the whole. A resonance here is a frequency at which one scattering channel's phase shift rises through an odd multiple of π/2, where that channel scatters as strongly as it can. It may be sharp or very broad, and is counted only if the shift goes on by at least 0.1π before it falls back. The shifts are found with the crystal's spectrum smoothed over about 0.2% of its highest frequency, so a resonance that needs a sharper feature of that spectrum, such as a flat band's edge, isn't counted. In 200 tests on coarser grids of frequencies and wavevectors, 96% gave the same result within 3%. In the others the lowest resonance moved by up to 60%, or was found on only one grid.", "The pure crystal was relaxed in each method, at 0 K and with no thermal expansion. HSE06's was relaxed in r²SCAN with the hybrid's change in the forces and stress added, as found in a supercell of 72 atoms.", "Its harmonic force constants come from moving each atom by ±0.02 Å, in r²SCAN in a supercell of 192 atoms. HSE06's and PBEsol's are those, plus the method's own difference from r²SCAN in 72 atoms. Each supercell has one k-point, away from Γ, and a cutoff of 420 eV. The dipoles' long-range part has VASP's Born charges in PBEsol, and the electronic permittivity in r²SCAN from our DFT code. It's multiplied by 1.06 in HSE06 and 0.89 in PBEsol, as fitted to their distant force constants.", "Its third- and fourth-order constants were fitted to the forces in small, randomly shaken supercells, in r²SCAN and in PBEsol. HSE06 has no fit of its own. It takes r²SCAN's, with the third order multiplied by 1.00, the ratio of the two methods' cubic forces in one shaken supercell.", "The conductivity is the lattice's alone, with three-phonon, four-phonon and natural isotope scattering, and is a mean over directions unless one is named. Relaxation times were summed over a mesh of 7,225 wavevectors, except in the three lowest branches, which our own script summed over 6,000 distinct ones that crowd towards Γ. There the three- and four-phonon rates are interpolated, with the three-phonon ones near Γ calculated on meshes two and four times as fine. For longer waves than were calculated, both are taken to fall as the square of the frequency. What the full solution of the Boltzmann equation adds to the relaxation times' result was taken from a mesh of 1,053 wavevectors, and the tunnelling between branches was added."], "known_error": "This method missed our pass mark against measurements at 300 K. For 11 impurities that give few free carriers, r²SCAN's added thermal resistivity is typically off by a factor of 1.6, either way, where the mark was 1.5. The worst three are off by 2.5 to 3, and the conductivity itself typically by 22%. Of 21 pairs of their samples that differ clearly, 15 are in the right order. A twelfth impurity gave no result. No oxide is in that check. It's much worse for dopants that give free carriers. For five in Si, 3C-SiC and GaN, the measured added resistivity is typically four times r²SCAN's, and can be far more, probably because the carriers' own scattering is left out. So these values aren't those of a crystal with that many free carriers. The change in the force constants is cut off beyond the nearest atoms, in every method alike. Against r²SCAN's own forces for a frozen sound wave, on ten dopants, that put the bonds' part of the scattering off by about 10% in the middle of the acoustic band, and by a typical factor of 1.5 (2.7 at worst) at the lowest frequencies tested, either way. Against published calculations of 12 defects, r²SCAN's added resistivity is within 40% for nine. For three shallow dopants it's about two to four times smaller than theirs, which we haven't explained."}, "results": {"r²SCAN": {"mean_conductivity_at_300_K_without_free_carriers_W_per_m_K": {"pure": 47.4, "1e17 per cm³": 47.4, "1e18 per cm³": 47.3, "1e19 per cm³": 46.8, "1e20 per cm³": 42.3, "1e21 per cm³": 26.6}, "defects_per_cm3_that_lower_it_by": {"a tenth": 9.1e+19, "half": "over 1e21"}, "with_1e20_defects_per_cm3": {"fall_at_300_K_percent": 11, "added_thermal_resistivity_at_300_K_m_K_per_kW": 2.6, "conductivity_at_300_K_with_part_of_the_scattering_W_per_m_K": {"the change of mass alone": 42.1, "the change of the bonds alone": 43.6}, "other_conductivities_W_per_m_K": {"across c, at 300 K": {"pure": 41.5, "with_defects": 37.7}, "along c, at 300 K": {"pure": 59.2, "with_defects": 51.4}, "at 200 K": {"pure": 80.8, "with_defects": 67.5}, "at 400 K": {"pure": 33.2, "with_defects": 30.6}, "at 600 K": {"pure": 20.8, "with_defects": 19.7}, "with boundaries that limit free paths to 20 nm, at 300 K": {"pure": 12.1, "with_defects": 11.2}, "with boundaries that limit free paths to 100 nm, at 300 K": {"pure": 23.9, "with_defects": 21.3}, "with boundaries that limit free paths to 1000 nm, at 300 K": {"pure": 37.8, "with_defects": 33.2}}, "below_which_half_of_the_heat_is_carried_by_relaxation_times_at_300_K": {"frequency_THz": {"pure": 3.1}, "free_path_nm": {"pure": 80}}, "mean_scattering_rates_of_phonons_at_300_K_per_ns": {"1.5 THz": {"by_the_defects": 0.35, "by_their_mass_alone": 0.29, "by_their_bonds_alone": 0.093, "in_the_pure_crystal": 15}, "2 THz": {"by_the_defects": 1.1, "by_their_mass_alone": 0.95, "by_their_bonds_alone": 0.39, "in_the_pure_crystal": 26}, "3 THz": {"by_the_defects": 5.9, "by_their_mass_alone": 5.7, "by_their_bonds_alone": 17, "in_the_pure_crystal": 52}, "4 THz": {"by_the_defects": 25, "by_their_mass_alone": 24, "by_their_bonds_alone": 19, "in_the_pure_crystal": 90}, "6 THz": {"by_the_defects": 43, "by_their_mass_alone": 50, "by_their_bonds_alone": 19, "in_the_pure_crystal": 170}, "8 THz": {"by_the_defects": 43, "by_their_mass_alone": 40, "by_their_bonds_alone": 32, "in_the_pure_crystal": 230}}}, "lowest_resonance": {"frequency_THz": 4.2}, "the_guest's_neighbours": [{"to": "6 O", "distance_Å": 2.1, "stretching_constant_eV_per_Å2": 4.1}], "Sn's_neighbours_in_the_pure_crystal": [{"to": "6 O", "distance_Å": 2.07, "stretching_constant_eV_per_Å2": 7.8}], "principal_stiffnesses_against_moving_that_atom_alone_eV_per_Å2": {"Sc": [12.2, 15.8, 20.7], "Sn in the pure crystal": [20.3, 25.1, 33.6]}}, "HSE06": {"mean_conductivity_at_300_K_without_free_carriers_W_per_m_K": {"pure": 47.9, "1e17 per cm³": 47.9, "1e18 per cm³": 47.9, "1e19 per cm³": 47.3, "1e20 per cm³": 42.8, "1e21 per cm³": 26.9}, "defects_per_cm3_that_lower_it_by": {"a tenth": 9.1e+19, "half": "over 1e21"}, "with_1e20_defects_per_cm3": {"fall_at_300_K_percent": 11, "added_thermal_resistivity_at_300_K_m_K_per_kW": 2.5, "conductivity_at_300_K_with_part_of_the_scattering_W_per_m_K": {"the change of mass alone": 42.7, "the change of the bonds alone": 44.4}, "other_conductivities_W_per_m_K": {"across c, at 300 K": {"pure": 41.7, "with_defects": 37.9}, "along c, at 300 K": {"pure": 60.4, "with_defects": 52.4}, "at 200 K": {"pure": 82.1, "with_defects": 68.5}, "at 400 K": {"pure": 33.6, "with_defects": 31.0}, "at 600 K": {"pure": 21.0, "with_defects": 20.0}, "with boundaries that limit free paths to 20 nm, at 300 K": {"pure": 12.4, "with_defects": 11.4}, "with boundaries that limit free paths to 100 nm, at 300 K": {"pure": 24.1, "with_defects": 21.5}, "with boundaries that limit free paths to 1000 nm, at 300 K": {"pure": 38.1, "with_defects": 33.5}}, "below_which_half_of_the_heat_is_carried_by_relaxation_times_at_300_K": {"frequency_THz": {"pure": 3.1}, "free_path_nm": {"pure": 83}}, "mean_scattering_rates_of_phonons_at_300_K_per_ns": {"1.5 THz": {"by_the_defects": 0.34, "by_their_mass_alone": 0.28, "by_their_bonds_alone": 0.081, "in_the_pure_crystal": 14}, "2 THz": {"by_the_defects": 1.0, "by_their_mass_alone": 0.93, "by_their_bonds_alone": 0.33, "in_the_pure_crystal": 25}, "3 THz": {"by_the_defects": 5.8, "by_their_mass_alone": 5.5, "by_their_bonds_alone": 10, "in_the_pure_crystal": 51}, "4 THz": {"by_the_defects": 26, "by_their_mass_alone": 24, "by_their_bonds_alone": 17, "in_the_pure_crystal": 90}, "6 THz": {"by_the_defects": 45, "by_their_mass_alone": 50, "by_their_bonds_alone": 20, "in_the_pure_crystal": 170}, "8 THz": {"by_the_defects": 44, "by_their_mass_alone": 33, "by_their_bonds_alone": 36, "in_the_pure_crystal": 220}}}, "lowest_resonance": {"frequency_THz": 4.3}, "the_guest's_neighbours": [{"to": "6 O", "distance_Å": 2.1, "stretching_constant_eV_per_Å2": 3.8}], "Sn's_neighbours_in_the_pure_crystal": [{"to": "6 O", "distance_Å": 2.06, "stretching_constant_eV_per_Å2": 7.6}], "principal_stiffnesses_against_moving_that_atom_alone_eV_per_Å2": {"Sc": [12.4, 15.8, 20.9], "Sn in the pure crystal": [20.4, 24.5, 33.9]}}, "PBEsol": {"mean_conductivity_at_300_K_without_free_carriers_W_per_m_K": {"pure": 38.6, "1e17 per cm³": 38.6, "1e18 per cm³": 38.6, "1e19 per cm³": 38.1, "1e20 per cm³": 34.7, "1e21 per cm³": 22.3}, "defects_per_cm3_that_lower_it_by": {"a tenth": 9.9e+19, "half": "over 1e21"}, "with_1e20_defects_per_cm3": {"fall_at_300_K_percent": 10, "added_thermal_resistivity_at_300_K_m_K_per_kW": 2.9, "conductivity_at_300_K_with_part_of_the_scattering_W_per_m_K": {"the change of mass alone": 34.6, "the change of the bonds alone": 35.7}, "other_conductivities_W_per_m_K": {"across c, at 300 K": {"pure": 33.7, "with_defects": 30.9}, "along c, at 300 K": {"pure": 48.3, "with_defects": 42.4}, "at 200 K": {"pure": 65.4, "with_defects": 55.2}, "at 400 K": {"pure": 27.1, "with_defects": 25.1}, "at 600 K": {"pure": 16.9, "with_defects": 16.1}, "with boundaries that limit free paths to 20 nm, at 300 K": {"pure": 10.9, "with_defects": 10.2}, "with boundaries that limit free paths to 100 nm, at 300 K": {"pure": 20.7, "with_defects": 18.6}, "with boundaries that limit free paths to 1000 nm, at 300 K": {"pure": 31.4, "with_defects": 27.9}}, "below_which_half_of_the_heat_is_carried_by_relaxation_times_at_300_K": {"frequency_THz": {"pure": 3.0}, "free_path_nm": {"pure": 68}}, "mean_scattering_rates_of_phonons_at_300_K_per_ns": {"1.5 THz": {"by_the_defects": 0.43, "by_their_mass_alone": 0.34, "by_their_bonds_alone": 0.12, "in_the_pure_crystal": 19}, "2 THz": {"by_the_defects": 1.3, "by_their_mass_alone": 1.2, "by_their_bonds_alone": 0.63, "in_the_pure_crystal": 33}, "3 THz": {"by_the_defects": 9.3, "by_their_mass_alone": 8.3, "by_their_bonds_alone": 27, "in_the_pure_crystal": 65}, "4 THz": {"by_the_defects": 28, "by_their_mass_alone": 31, "by_their_bonds_alone": 13, "in_the_pure_crystal": 110}, "6 THz": {"by_the_defects": 33, "by_their_mass_alone": 38, "by_their_bonds_alone": 18, "in_the_pure_crystal": 170}, "8 THz": {"by_the_defects": 53, "by_their_mass_alone": 64, "by_their_bonds_alone": 29, "in_the_pure_crystal": 310}}}, "lowest_resonance": {"frequency_THz": 3.9}, "the_guest's_neighbours": [{"to": "6 O", "distance_Å": 2.1, "stretching_constant_eV_per_Å2": 3.8}], "Sn's_neighbours_in_the_pure_crystal": [{"to": "6 O", "distance_Å": 2.07, "stretching_constant_eV_per_Å2": 7.3}], "principal_stiffnesses_against_moving_that_atom_alone_eV_per_Å2": {"Sc": [11.2, 14.5, 19.2], "Sn in the pure crystal": [18.6, 22.7, 31.2]}}}, "agreement": "At 300 K, 1e20 of these defects per cm³ lower the mean conductivity by 11% in r²SCAN, 11% in HSE06 and 10% in PBEsol. So the methods agree closely on the added resistivity, whose largest value is 1.15 times the smallest. Beside that of the Sn that it replaces, the guest's mean stiffness is 38% lower in r²SCAN, 38% lower in HSE06 and 38% lower in PBEsol. In r²SCAN and PBEsol the changes of mass and of the bonds scatter about equally; in HSE06 the change of mass alone scatters more than that of the bonds. The lowest resonance is at 4.2 THz in r²SCAN, 4.3 THz in HSE06 and 3.9 THz in PBEsol.", "structure": {"host": {"cell_in_Å": {"r²SCAN": {"a": 4.765, "c": 3.207}, "HSE06": {"a": 4.756, "c": 3.194}, "PBEsol": {"a": 4.772, "c": 3.216}}, "sites_in_r²SCAN": [["Sn", "2a", 0.0, 0.0, 0.0], ["O", "4f", 0.3058, 0.3058, 0.0]], "starting_structure": "a measured one from the Crystallography Open Database"}, "the_guest's_place_in_r²SCAN_as_fractions_of_the_cell": [0.0, 0.0, 0.0], "nearby_atoms_in_r²SCAN_in_Å_from_the_guest_with_x_along_a_and_y_in_the_plane_of_a_and_b": [["Sc", 0.0, 0.0, 0.0], ["O", 1.48, 1.48, 0.0], ["O", -1.48, -1.48, 0.0], ["O", 0.94, -0.94, 1.64], ["O", -0.94, 0.94, 1.64], ["O", 0.94, -0.94, -1.64], ["O", -0.94, 0.94, -1.64], ["Sn", 0.0, 0.0, 3.18], ["Sn", 0.0, 0.0, -3.18]]}, "notes": {"on all the methods": ["These values are for this defect alone, spread at random, with no clusters or precipitates. The higher concentrations may be far more than the crystal can dissolve.", "A charged defect comes with free carriers or with other defects that balance its charge, and their own scattering is left out, as is any heat that carriers conduct. For a shallow dopant, the free carriers can scatter more than the dopant does.", "The charge's pull on the ions is included only within the supercell. In 16 tests in r²SCAN, carrying it on to 11 Å by Coulomb's law typically raised the added resistivity by about 10% (from −4 to +21%), so it's probably a little low here, unless other charges screen that pull. The rates at the lowest frequencies typically rose by half, and at most nearly threefold, while some others fell. In 56 more tests it moved the lowest resonance by over 10% in about a tenth, and at most by a factor of two.", "Spin–orbit coupling is left out.", "In r²SCAN, the added resistivity at 1e20 per cm³ changes by 1.8% without the finest mesh of wavevectors, by relaxation times, and by 0.35% if the second neighbours' own force constants come from the strain alone.", "The pure crystal's own force constants and scattering rates were calculated once beforehand, in 563 core-hours, which the runs below leave out.", "VASP prints its BRMIX warning once in a charged cell's first, rough run, since that starts from neutral atoms' density. That one is harmless."]}, "run_times": ["r²SCAN relaxation in VASP (72 atoms): 314 s on 16 vCPUs (Intel Xeon).", "r²SCAN force constants in VASP (72 atoms): 1,822 s on 16 vCPUs (AMD EPYC).", "the change in the force constants, and the supercell's stability, 4 runs: 1 to 2 s each on 4 vCPUs (AMD EPYC, Intel Xeon).", "r²SCAN relaxation in VASP (192 atoms): 2,905 s on 32 vCPUs (AMD EPYC).", "r²SCAN force constants in VASP, 3 runs (192 atoms): 2,993 to 3,756 s each on 32 vCPUs (AMD EPYC, Intel Xeon).", "the T-matrix, and the Boltzmann equation in phono3py, 3 runs: 204 to 259 s each on 16 vCPUs (Intel Xeon).", "the scattering's phase shifts, for any resonances, 3 runs: 75 to 113 s each on 16 vCPUs (AMD EPYC, Intel Xeon).", "HSE06 relaxation in VASP (72 atoms): 588 s on 32 vCPUs (AMD EPYC).", "HSE06 force constants in VASP, 3 runs (72 atoms): 1,299 to 1,787 s each on 32 vCPUs (AMD EPYC).", "PBEsol relaxation in VASP (72 atoms): 526 s on 16 vCPUs (AMD EPYC).", "PBEsol force constants in VASP (72 atoms): 677 s on 16 vCPUs (AMD EPYC)."]}